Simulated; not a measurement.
{"formula": "Bi2Ge3O9", "space_group": "P6_3/m", "property": "point defect", "of": {"defect": "Pb on Bi's site"}, "method": {"name": "r²SCAN supercell at one k-point, searched from several starting structures in PBEsol, relaxed in VASP, given its energies by single points in our DFT code, corrected for its size, and set against HSE06's band edges", "program": "VASP 6.6.1 for the supercells' structures, with our DFT code for their energies, our DFT code for the band edges and the permittivity, and pydefect 0.10.1 for the correction", "known_error": "Twenty-four acceptors' levels were 0.26 eV from measured ones on average, and mostly too deep, and localised holes were up to 0.8 eV too deep; formation energies were 0.5 eV off for Schottky and Frenkel pairs, nearly all in halides, and a like calculation of neutral oxygen vacancies was 0.8 eV off. All those tests but the oxygen vacancies' had VASP's energies for the supercells, and not our DFT code's. The cells weren't relaxed again in our DFT code, which would usually change the energies only slightly."}, "notes": ["Charges from +1 to −1 were calculated, in a supercell of 84 atoms whose images lie 9.9 Å apart. There, at one mean-value k-point, away from Γ, VASP relaxed seven defect structures with PBEsol, and then, with r²SCAN, the best at each charge that the defect held. A relaxation stops, often at its first step in the second functional, once it is predicted to gain under 4 meV more in the first or 8 meV in the second, and that gain is counted. One that runs out of steps may have up to 50 meV left. The size correction (after Kumagai and Oba) uses a static permittivity of 8.5 to 11.9 by axis.", "Spin–orbit coupling is left out, and could move a level in the 6p shell of Pb by half an eV or more, though hardly one in its 6s shell.", "The remaining notes are on the crystal's structure and ground state.", "With spin–orbit coupling a gap in r²SCAN is usually too narrow, so it needn't be nearer the real one than the gap without."], "caution": "Some of these results are doubtful; see the notes after them.", "structure": {"cell": {"a": 7.001, "c": 9.904}, "sites": [["Bi", "4f", "1/3", "2/3", 0.0265], ["Ge", "6h", 0.2915, 0.0745, 0.25], ["O", "6h", 0.0662, 0.7999, 0.25], ["O", "12i", 0.0787, 0.6507, 0.603]], "relaxed_in": "r²SCAN", "starting_structure": "a measured one from the Crystallography Open Database"}, "values": {"host_band_gap_eV": 4.53, "stable_charges": [1, 0, -1], "transition_levels": [{"charges": "+1/0", "above_valence_band_eV": null, "below_conduction_band_eV": null}, {"charges": "0/-1", "above_valence_band_eV": 1.19, "below_conduction_band_eV": 3.34, "kind": "hole localised at the defect"}], "formation_energy_with_fermi_level_at_valence_band_top_eV": {"+1": 0.78, "0": 1.39, "-1": 2.58}, "formation_energy_with_fermi_level_in_mid_gap_eV": 0.31, "growth_for_these_energies": {"favours_the_defect": "most", "chemical_potentials_from_elements_at_0_K_eV": {"Pb": -1.68, "Bi": -1.87}, "in_equilibrium_with": ["the phases into which the crystal would decompose, in its place", "O₂ gas at 1000 K and 1 bar", "solid GeO₂ from the Materials Project", "solid PbGeO₃ from the Materials Project"]}, "unpaired_electrons": {"+1": 0, "0": 1, "-1": 0}}, "ground_state": {"method": "r²SCAN", "program": "our DFT code", "energy_above_hull_meV_per_atom": 21, "magnetic_order": "none"}, "notes_on_the_results": {"notes": ["Aligned by the mean electrostatic potential, HSE06's valence-band top lies 0.55 eV below r²SCAN's, and its conduction-band bottom 0.29 eV above r²SCAN's, whose gap is 3.69 eV with the supercell's settings. These values leave out spin–orbit coupling, which narrows the ground state's gap by 0.15 eV. Unless it is said below, a deep level stays put while those edges move, so its depth changes by that edge's shift.", "The formation energies and levels are from single points in our DFT code with r²SCAN, at the same k-point, on the structures that VASP relaxed: the perfect cell's and the defect's at charges of +1, 0 and −1, and also as the trapped hole distorts it. The elements' energies are our DFT code's too, as the chemical potentials are. The structures, the spins, the orbitals that decide which states count and the relaxation that follows a capture are VASP's. So are r²SCAN's own gap and band edges above, and the energy by which the perfect crystal traps a carrier, which therefore compares only roughly with the energies here.", "The level (+1/0) isn't settled, since if the localised hole comes out too deep, it comes out too near the valence band. The crossing (+1/−1) doesn't depend on that, and lies 0.90 eV above the valence-band top. At the level (0/−1) the hole is localised on a single Pb (one with 3 O neighbours). Its energy is taken from the orbital that it empties, in the distorted cell with that orbital filled, since r²SCAN would spread it out, and moves with the valence-band top from r²SCAN to HSE06. In our tests holes that spread this far over their neighbours came out 0.2 to 0.3 eV too deep in a cell of the usual size.", "At a charge of −1, it has 6 O at 2.33 to 2.76 Å, where Bi had 6 O at 2.15 to 2.72 Å. At a charge of +1, it has 6 O at 2.15 to 2.43 Å, where Bi had 3 O at 2.15 Å. At a charge of 0 the defect has the localised hole. 36% of its orbital is on one Pb, with 46% in all on six O nearby. The Pb's 3 bonds to O, of 2.33 Å, shorten by 0.11 Å.", "These energies put the crystal 21 meV per atom above its competing phases of other formulas, which is within the functional's error, so it is taken as level with them, which narrows the chemical potentials' range or fixes them.", "The following capture's numbers are only for information, and aren't settled, since the carrier is loosely trapped, and in GaN such a one's emission came out 0.8 eV too low. At a charge of 0 the defect can capture an electron from the conduction-band bottom, which frees 3.34 eV. The atoms then move, by 3.5 amu^½ Å in mass-weighted distance, and give 0.76 eV to phonons, so the emission peaks at 2.58 eV. Of that relaxation, 0.29 eV is the correction for the cell's size, mostly for the ions' polarisation beyond it. The motion and its forces are only those within the cell. By the forces that set off that motion, the phonons' mean energy is 58 meV, and so the Huang–Rhys factor is 13. That makes the band 0.50 eV wide at half its height in the cold, and 0.55 eV at 300 K. The two states' parabolas cross 2.2 eV up, which is the classical barrier to capture without light. Any error in HSE06's gap passes into these energies.", "By this method a hole also traps itself in the perfect crystal, by 0.24 eV, so no more than the rest of its depth binds it to the defect.", "These numbers aren't settled, and are only for information. Counted from the valence-band top, the runs put the level (+1/0) at 0.61 eV.", "O₂ is taken as no richer than at 1000 K and 1 bar, and all else is at 0 K. With the Fermi level less than 1.95 eV below the conduction-band bottom its energy is below zero, so it would form until it had pushed the Fermi level back.", "The charge 0 is stable by only 0.29 eV, which is within this method's error, so it may not be stable at all. Only the nearest neighbours are listed, so longer bonds may be left out. In such a compound of Bi, HSE06's gap may be too wide as well as too narrow, and the levels' depths err with it. The edges' error also passes into the formation energies of charged states, and of those with a shallow or localised carrier.", "The remaining notes are on the crystal's structure and ground state.", "Without spin–orbit coupling, a wide gap in r²SCAN of an oxide of Bi is typically within about 10% of the measured edge of absorption."]}, "run_times": {"this_property": ["Our DFT code, r²SCAN single point, 7 runs: from 14 s (28 atoms, 48 k-points) to 49 s (84 atoms, 1 k-point, spin-polarised) on 4 vCPUs, summing to 3.0 min.", "Our DFT code, HSE06 single point (28 atoms, 18 k-points): 51 s on 16 vCPUs (AMD EPYC).", "Our DFT code, r²SCAN single point with band energies, 2 runs (28 atoms, 48 k-points): 9 s (bands at 4 k-points) and 48 s (bands at 13 k-points) on 4 vCPUs (Intel Xeon).", "Our DFT code, r²SCAN DFPT Γ-point phonons, permittivity and Born charges with their ground state (28 atoms, 48 k-points, 48-point k-mesh for the density and further k-points of its own for the field's response): 2.8 min on 4 vCPUs (AMD EPYC 9R05).", "pydefect, finite-size charge corrections, 13 runs: 2 to 8 s each on 4 vCPUs, summing to 52 s.", "Its runs, timed or not, include those on the perfect crystal, and any on an element, but not those behind its hull of competing phases."]}}